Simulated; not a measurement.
{"step": "CHCHCCCHCHC* → CCHCHCC* + C2H2*", "face": "Ir(100)", "about": "Part of a network of reactions for the thermal atomic layer deposition of Ir on itself. The slab was cut from the crystal at rev-vdW-DF2's lattice (a = 3.859 Å), and is 7.7 Å thick, with its lowest 60% of atoms held. In rev-vdW-DF2 its surface energy is 22% above that of the lowest face that was tried, (111). In rev-vdW-DF2's tests of this slab with Cl, CO and an adatom, a finer k-mesh than the energies' moved an energy of adsorption by up to 0.009 eV (0.5%), a wider cell (where the site was the same) by 0.02 eV (0.9%), and more held layers by 0.06 eV (3.3%), where the percentages are of those energies' mean size. This face is as it was cut. A real clean Ir(100) takes on a denser, nearly hexagonal top layer, which many adsorbates undo, and which wasn't calculated.", "method": "Plane-wave PAW DFT in our DFT code. rev-vdW-DF2 made the structures and vibrations, from starts that learned potentials proposed, and r²SCAN+rVV10, optB88-vdW and RPBE are single points on those structures. optB88-vdW is close kin to rev-vdW-DF2, so their agreement shows little, and RPBE has no dispersion, so it binds large fragments too weakly. A star marks what is adsorbed. Each fragment is alone in its cell on a clean face, where a film that grows is crowded and rough. Energies are electronic, with no zero-point energy unless they say so. The slab is Ir80, with its lowest 48 atoms held, in a cell of 1.19 nm² by 25 Å, with a dipole correction. Its k-mesh is 2×2 shifted for structures and 3×3 shifted for energies, which are extrapolated from a Gaussian smearing of 0.2 eV. Each energy had a search for lower electronic states. rev-vdW-DF2's also tested for a magnet, and the other methods have spin only where it found one. Wavenumbers are with the slab held still, so by the reduced mass the stretch of a bond to one of its atoms is too low, by up to about half where that atom is much the lighter. Reactants and products are each at their lowest found, and apart, from runs that aren't among those timed here. Atoms count as bonded within 1.22 times the sum of their covalent radii plus 0.1 Å, and hollows of different stacking aren't told apart.", "search": "The learned potential PET-MAD began 18 scans and 40 guesses with the bonds half made, and refined the lowest, which it also tried at 24 other places. Another learned potential climbed from 32 copies of the lowest tops. DFT tried 4 of the lowest paths, and a lower one may exist. Moves between sites and conformers are taken to be faster than the step. One calculator jumped between all these structures, which is the likely cause of any warning on its trajectory's energy.", "known_errors": ["Against 15 barriers of small molecules on Ru, Rh, Ir and NiAl, derived from measurements (three are those of functionals that match molecular beams, one of them RPBE), the mean absolute error was 0.41 eV (46% of the mean size) in rev-vdW-DF2, 0.50 (55%) in r²SCAN+rVV10, 0.35 (39%) in optB88-vdW and 0.16 (18%) in RPBE. On average rev-vdW-DF2 put the 7 from the gas 0.56 eV (77%) too low, the 5 splittings on the surface 0.29 eV (31%) too low and the 3 recombinations 0.28 eV (22%) too high. In rev-vdW-DF2, 29 differences between them of over 0.2 eV (0.87 on average) were 58% off, and 86% had the right sign. So rev-vdW-DF2 missed our pass mark (0.2 eV and 25%, with differences under 50% off and 85% right in sign). RPBE met it. Trends between faces are barely tested. No measured case had a halogen, a precursor or a large ligand, or was on Mo or a silicide.", "A random 162 steps were searched again on PET-MAD alone, about three times as hard and from another seed. In rev-vdW-DF2 its top was over 0.1 eV lower (about 14% of a typical barrier) in 24, and that much higher in 11. Only 10 of the lower ones were converged saddles that lead to the products, and those were at most 0.5 eV lower.", "As a test of the program alone, VASP made r²SCAN+rVV10 single points on the same structures for 1099 steps of smaller fragments without spin. Its barriers differed from our DFT code's by a mean 0.004 eV (0.6% of their mean size), and by at most 0.03."], "outcome": "The top is a saddle that was converged on DFT's forces, with a negative curvature along its mode. DFT relaxations from its two sides gave the structures before and after it. Those could stop at 0.05 eV/Å, so either may be a shelf and no true minimum.", "top_above_the_reactants_eV": {"rev-vdW-DF2": 1.35, "r²SCAN+rVV10": 1.39, "optB88-vdW": 1.36, "RPBE": 1.36, "range": "0.04 eV, 3% of their mean size (0.04 eV without RPBE)"}, "reaction_energy_eV": {"rev-vdW-DF2": -0.05, "r²SCAN+rVV10": -0.14, "optB88-vdW": -0.06, "RPBE": -0.1, "range": "0.09 eV, of values near zero (0.09 eV without RPBE)", "signs": "agree"}, "rates": {"about": "By transition-state theory, at kT/h over the highest in free energy of the top and the two sides, with no tunnelling, diffusion or count of equivalent paths. Where two fragments meet, a constant is per site, and is to be multiplied by both coverages. The adsorbate's atoms vibrate harmonically on a rigid slab, with imaginary modes and those under 50 cm⁻¹ raised to that, which understates the entropy of what is loosely bound.", "°C": [200, 300, 400], "forward": {"rev-vdW-DF2_zero_point_change_to_the_top_eV": -0.07, "rev-vdW-DF2_prefactor_over_the_top_at_300_°C_per_s": "8.8e+12", "log10_rate_constant_per_s": {"rev-vdW-DF2": [-0.7, 1.7, 3.4], "r²SCAN+rVV10": [-1.1, 1.4, 3.2], "optB88-vdW": [-0.9, 1.6, 3.3], "RPBE": [-0.9, 1.6, 3.3], "range": [0.4, 0.3, 0.2], "range_without_RPBE": [0.4, 0.3, 0.2]}}, "backward": {"rev-vdW-DF2_zero_point_change_to_the_top_eV": -0.01, "rev-vdW-DF2_prefactor_over_the_top_at_300_°C_per_s": "6.3e+12", "log10_rate_constant_per_s": {"rev-vdW-DF2": [-2.1, 0.5, 2.4], "r²SCAN+rVV10": [-3.4, -0.5, 1.5], "optB88-vdW": [-2.3, 0.4, 2.2], "RPBE": [-2.7, 0.0, 1.9], "range": [1.3, 1.0, 0.9], "range_without_RPBE": [1.3, 1.0, 0.9]}}}, "in_rev-vdW-DF2": {"apart": {"CHCHCCCHCHC*": "C to 2 Ir (×4); C to 1 Ir (×2)", "C2H2*": "C to 2 Ir (×2)", "CCHCHCC*": "C to 2 Ir (×3); C to 1 Ir (×2)"}, "along_the_path": {"before": {"eV_against_the_top_on_the_structures_mesh": -1.35, "parting_C7–C8_Å": 1.43, "bonded": "C to 2 Ir (×4); C to 1 Ir (×2)"}, "top": {"eV_against_the_top_on_the_structures_mesh": 0.0, "parting_C7–C8_Å": 2.02, "bonded": "C to 2 Ir (×5); C to 1 Ir (×2)"}, "after": {"eV_against_the_top_on_the_structures_mesh": -0.51, "parting_C7–C8_Å": 2.68, "bonded": "C to 3 Ir; C to 1 Ir (×2); C to 2 Ir (×4)"}}, "at_the_top": {"bonds_to_the_slab_Å": {"C1–Ir(s)": [1.9, 2.05], "C2–Ir(s)": [2.48], "C4–Ir(s)": [2.19], "C6–Ir(s)": [2.07, 2.21], "C7–Ir(s)": [1.96, 2.01], "C8–Ir(s)": [2.12, 2.31], "C10–Ir(s)": [2.05, 2.15]}, "own_bonds_Å": {"C1–C2": 1.42, "C2–C4": 1.46, "C4–C6": 1.45, "C6–C7": 1.44, "C8–C10": 1.43}, "bader_charge_e": -1.02, "bader_charges_e": {"C1": -0.32, "C2": -0.07, "C4": -0.07, "C6": -0.19, "C7": -0.26, "C8": -0.18, "C10": -0.23}, "work_function_eV": {"clean": 5.81, "with_it": 4.89}, "d_band_centre_of_the_bonded_atoms_when_clean_eV": -2.02, "largest_move_of_a_slab_atom_Å": 0.27, "wavenumbers_cm-1": "468i 191 215 286 333 349 386 419 437 469 487 494 552 601 639 709 759 770 860 863 960 1029 1034 1137 1149 1161 1207 1303 1348 2989 3035 3063 3084", "structure_Å": "C1 0.00 0.00 1.30; C2 1.16 -0.15 2.10; H3 1.51 0.61 2.80; C4 1.55 -1.55 2.22; H5 2.29 -1.90 2.94; C6 0.63 -2.45 1.56; C7 0.69 -3.86 1.31; C8 -0.28 -5.59 1.73; H9 -0.88 -5.47 2.64; C10 0.61 -6.70 1.60; H11 0.69 -7.36 2.48; Ir(s) -0.76 -1.60 0.27; Ir(s) -0.85 1.15 0.06; Ir(s) 1.95 1.06 0.08; Ir(s) 2.12 -1.68 0.11; Ir(s) -0.86 -4.34 0.12; Ir(s) 2.08 -4.39 0.04; Ir(s) -0.86 -7.11 0.09; Ir(s) 1.95 -7.06 0.09"}}, "run_times": ["a search for a fragment's poses with the learned potential PET-MAD (91 atoms): 722 s on 16 vCPUs (AMD EPYC).", "a search for a step's saddles with the learned potential PET-MAD (91 atoms): 1,149 s on 16 vCPUs (Intel Xeon).", "rev-vdW-DF2 search for a saddle and its ends in our DFT code, with the learned potential PET-MAD choosing the steps, 2 runs (91 atoms): 1,091 to 1,367 s each on 16 vCPUs (Intel Xeon).", "rev-vdW-DF2 relaxation of a slab in our DFT code (80 atoms): 58 s on 16 vCPUs (Intel Xeon).", "rev-vdW-DF2 single point on a slab in our DFT code, with a search for lower electronic states, 3 runs (80 to 91 atoms): 29 to 971 s each on 16 vCPUs (AMD EPYC, Intel Xeon).", "r²SCAN+rVV10 single point on a slab in our DFT code, with a search for lower electronic states, 2 runs (80 to 91 atoms): 193 to 453 s each on 16 vCPUs (AMD EPYC, Intel Xeon).", "optB88-vdW single point on a slab in our DFT code, with a search for lower electronic states, 2 runs (80 to 91 atoms): 49 to 96 s each on 16 vCPUs (AMD EPYC).", "RPBE single point on a slab in our DFT code, with a search for lower electronic states, 2 runs (80 to 91 atoms): 56 to 70 s each on 16 vCPUs (AMD EPYC, Intel Xeon).", "searches for saddles and their ends with a learned potential, and not DFT (91 atoms): 23 s on one shared H100.", "rev-vdW-DF2 force constants of an adsorbate by finite differences in our DFT code, 2 runs (91 atoms): 594 to 1,097 s each on 16 vCPUs (AMD EPYC)."]}